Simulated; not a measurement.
{"material": "LaAl₀.₅Sc₀.₅O₃/PbTiO₃ on SrTiO₃(001)", "family": "junctions of perovskite oxides", "design": {"substrate": "SrTiO3", "face": "001", "first": "LaAl0.5Sc0.5O3", "second": "PbTiO3"}, "junction": "LaAl₀.₅Sc₀.₅O₃/PbTiO₃ on SrTiO₃(001)", "structure": "perovskite", "substrate": "SrTiO₃", "face": "(001)", "method": {"program": "dft", "version": "0.2.0 for most permittivities and relaxations of superlattices", "settings": "PAW at 520 eV. Each layer is relaxed in r²SCAN as a strained bulk crystal. Its band edges are those of a dielectric-dependent hybrid, which is PBE0 with its share of exact exchange set once to the inverse of the layer's electronic permittivity in r²SCAN. r²SCAN adds the shifts from a finer k-mesh and from spin–orbit coupling. The potentials at the atoms of an r²SCAN superlattice line up the two layers, whose middles are held while the interfaces relax, and the barriers are the mean of its two interfaces'."}, "check_against_measurements": {"summary": "The barrier for holes was compared with five measured junctions (Schafranek et al., 2011; Treske et al., 2015; Baniecki et al., 2017; Kim et al., 2019; Hoffmann et al., 2026), which are too few for a verdict. Two of the five are photoemission values that their authors think 0.3 and 0.4 eV too small, and two more junctions were left out since laboratories disagree. Its mean error was 0.58 eV in a value, more than the measured values' mean size of 0.34 eV, and 0.43 eV in a change between two junctions, which beats predicting no change (0.73 eV) only through one of the five. Two barriers calculated as 1.1 eV were measured as 0.16 and 0.30 eV, and one calculated as −0.54 eV as 0.15 eV. HSE06, which hadn't been chosen beforehand, did better on the same five, with 0.37 eV in a value and 0.16 eV in a change. The barrier for electrons did worse than predicting no change, with a mean error of 1.2 eV on six junctions, whose values were derived from valence offsets and gaps, or from tunnelling fits that their authors call underestimates (Kim et al., 2017 and 2019; Cho et al., 2021). Alloys and the gaps are unchecked.", "properties": {"barrier for holes": {"bar": "missed, with too few cases, an error in a change of 0.43 eV, against a bar of 0.35 and 0.73 for predicting no change, and an error in a value of 0.58 eV, against a bar of 0.17", "least_change_taken_as_resolved": "0.75 eV"}}, "failed": {"barrier for electrons": "an error in a change of 0.83 eV, against a bar of 0.13 and 0.27 for predicting no change"}}, "warnings": "An alloy is one small ordered cell, the interfaces are undoped, and the atoms don't vibrate. Whether a layer could be grown, or would relax its strain, separate or take another structure, is untested. Each bulk layer keeps a centre of inversion, so a ferroelectric is calculated unpolarised. The superlattice's free planes can polarise. In five junctions with a titanate, barring their moves in the plane changed the r²SCAN line-up by up to 0.05 eV. Relaxed in the DFT code's r²SCAN, eleven alloys' lattice constants lay from 0.1% below to 0.8% above the interpolated ones, so an alloy's strains can be out by that much. Two B cations in equal amounts are in rock-salt order, whose gap may be far from a random alloy's. The layers share an AO plane at one interface and a BO₂ plane at the other, and the barriers are the mean of the two. Those planes leave no charge even where the cations' valences differ, so any electron gas is left out.", "definitions": "The barrier for electrons is the second layer's conduction edge less the first's, and that for holes is the first's valence edge less the second's. Of the four methods, the last is the result, and the only one that the check against measurements speaks of. The substrate only sets the lattice in the plane. Strain is positive under tension, against a lattice that in an alloy is interpolated linearly between calculated ones.", "barriers_from_the_first_layer_into_the_second_eV": {"r²SCAN": {"electrons": -2.469, "holes": -0.596}, "HSE06": {"electrons": -2.422, "holes": -0.94}, "dielectric-dependent hybrid": {"electrons": -2.735, "holes": -1.283}, "that hybrid with spin–orbit coupling": {"electrons": -2.78, "holes": -1.267}}, "calculated_alignment": "straddling (type I)", "layers": [{"material": "LaAl₀.₅Sc₀.₅O₃", "is_an_ordered_model_of_an_alloy": true, "strains_along_the_cell_vectors_in_the_plane_percent": [-0.43, -0.43], "principal_strains_in_the_plane_percent": [-0.43, -0.43], "strain_along_the_growth_percent": 0.42, "mean_bonds_A": {"Al–O": 1.915, "Sc–O": 2.076}, "mean_B_O_B_angles_degrees": {"in the plane": 158.4, "across the plane": 156.7}, "electronic_permittivity_r2scan": 4.55, "share_of_exact_exchange": 0.22, "orbitals_of_the_edges_r2scan": {"valence": {"O 2p": 0.952, "La 5p": 0.022, "La 5d": 0.021}, "conduction": {"O 2p": 0.032, "Sc 3d": 0.364, "La 5d": 0.092, "La 4f": 0.507}}, "gap_eV": {"r²SCAN": 4.874, "HSE06": 5.983, "dielectric-dependent hybrid": 6.459, "that hybrid with spin–orbit coupling": 6.456}, "structure_before_relaxing_A": {"symbols": ["O", "O", "O", "O", "O", "O", "O", "O", "O", "O", "O", "O", "Al", "Sc", "Sc", "Al", "La", "La", "La", "La"], "cell": [[5.524, 0.0, 0.0], [0.0, 5.524, 0.0], [0.0, 0.0, 7.866435]], "positions": [[1.2429, 1.5191, -0.196662], [4.0049, 1.2429, 0.196662], [1.5191, 4.2811, -0.196662], [4.2811, 4.0049, 0.196662], [0.276198, 0.0, 1.966609], [2.485802, 2.762, 1.966609], [1.2429, 1.5191, 4.12988], [4.0049, 1.2429, 3.736555], [1.5191, 4.2811, 4.12988], [4.2811, 4.0049, 3.736555], [-0.276198, 0.0, 5.899826], [3.038198, 2.762, 5.899826], [0.0, 0.0, 0.0], [2.762, 2.762, 0.0], [0.0, 0.0, 3.933218], [2.762, 2.762, 3.933218], [2.762, 0.0, 1.966609], [0.0, 2.762, 1.966609], [2.762, 0.0, 5.899826], [0.0, 2.762, 5.899826]]}, "structure_after_relaxing_A": {"symbols": ["O", "O", "O", "O", "O", "O", "O", "O", "O", "O", "O", "O", "Al", "Sc", "Sc", "Al", "La", "La", "La", "La"], "cell": [[5.524, 0.0, 0.0], [0.0, 5.524, 0.0], [0.042972, 0.0, 7.878562]], "positions": [[1.208747, 1.481484, 7.572752], [4.059708, 1.175678, 0.304617], [1.507263, 4.348322, 7.573945], [4.358225, 4.042516, 0.30581], [0.410314, 0.06125, 1.888813], [2.373172, 2.82325, 2.050468], [1.319194, 1.586322, 4.243898], [3.949261, 1.280516, 3.633471], [1.617711, 4.243484, 4.245091], [4.247777, 3.937678, 3.634664], [5.156658, -0.06125, 5.989749], [3.193799, 2.70075, 5.828094], [0.0, 0.0, 0.0], [2.762, 2.762, 0.0], [0.021486, 0.0, 3.939281], [2.783486, 2.762, 3.939281], [2.808732, -0.123189, 1.976517], [-0.025247, 2.638811, 1.962764], [2.758239, 0.123189, 5.902045], [0.068218, 2.885189, 5.915798]]}}, {"material": "PbTiO₃", "is_an_ordered_model_of_an_alloy": false, "strains_along_the_cell_vectors_in_the_plane_percent": [-0.72, -0.72], "principal_strains_in_the_plane_percent": [-0.72, -0.72], "strain_along_the_growth_percent": 0.75, "mean_bonds_A": {"Ti–O": 1.966}, "mean_B_O_B_angles_degrees": {"in the plane": 171.3, "across the plane": 179.8}, "electronic_permittivity_r2scan": 7.59, "share_of_exact_exchange": 0.132, "orbitals_of_the_edges_r2scan": {"valence": {"O 2p": 0.729, "Pb 6s": 0.269}, "conduction": {"Ti 3d": 0.999}}, "gap_eV": {"r²SCAN": 1.809, "HSE06": 2.621, "dielectric-dependent hybrid": 2.442, "that hybrid with spin–orbit coupling": 2.41}, "structure_before_relaxing_A": {"symbols": ["O", "O", "O", "O", "O", "O", "O", "O", "O", "O", "O", "O", "Ti", "Ti", "Ti", "Ti", "Pb", "Pb", "Pb", "Pb"], "cell": [[5.524, 0.0, 0.0], [0.0, 5.524, 0.0], [0.0, 0.0, 7.903139]], "positions": [[1.2429, 1.5191, -0.197571], [4.0049, 1.2429, 0.197571], [1.5191, 4.2811, -0.197571], [4.2811, 4.0049, 0.197571], [0.276211, 0.0, 1.975785], [2.485789, 2.762, 1.975785], [1.5191, 1.2429, 4.14914], [4.2811, 1.5191, 3.753999], [1.2429, 4.0049, 4.14914], [4.0049, 4.2811, 3.753999], [-0.276211, 0.0, 5.927354], [3.038211, 2.762, 5.927354], [0.0, 0.0, 0.0], [2.762, 2.762, 0.0], [0.0, 0.0, 3.951569], [2.762, 2.762, 3.951569], [2.762, 0.0, 1.975785], [0.0, 2.762, 1.975785], [2.762, 0.0, 5.927354], [0.0, 2.762, 5.927354]]}, "structure_after_relaxing_A": {"symbols": ["O", "O", "O", "O", "O", "O", "O", "O", "O", "O", "O", "O", "Ti", "Ti", "Ti", "Ti", "Pb", "Pb", "Pb", "Pb"], "cell": [[5.524, 0.0, 0.0], [0.0, 5.524, 0.0], [0.0, -0.000672, 7.927784]], "positions": [[1.275947, 1.485381, 7.925175], [4.037947, 1.275946, 0.002609], [1.486053, 4.247381, 7.925175], [4.248053, 4.037946, 0.002609], [0.004009, -0.000168, 1.981946], [2.757991, 2.761832, 1.981946], [1.486053, 1.27561, 3.966501], [4.248053, 1.485717, 3.961283], [1.275947, 4.03761, 3.966501], [4.037947, 4.247717, 3.961283], [5.519991, -0.000504, 5.945838], [2.766009, 2.761496, 5.945838], [-0.0, -0.0, -0.0], [2.762, 2.762, -0.0], [0.0, -0.000336, 3.963892], [2.762, 2.761664, 3.963892], [2.761705, -0.000168, 1.981946], [0.000295, 2.761832, 1.981946], [2.762295, -0.000504, 5.945838], [-0.000295, 2.761496, 5.945838]]}}], "superlattice": {"thicknesses_A": {"LaAl₀.₅Sc₀.₅O₃": 21.7, "PbTiO₃": 25.8}, "atoms_held": [1, 3, 6, 8, 11, 14, 17, 20, 23, 26, 29, 31, 34, 36, 39, 42, 45, 48, 51, 53, 56, 59, 63, 66, 70, 73, 76, 79, 82, 85, 89, 92, 95, 98, 102, 105, 108, 111, 115, 118], "structure_before_relaxing_A": {"symbols": ["O", "O", "O", "O", "O", "O", "O", "O", "O", "O", "O", "O", "O", "O", "O", "O", "O", "O", "O", "O", "O", "O", "O", "O", "O", "O", "O", "O", "O", "O", "O", "O", "O", "Al", "Al", "Al", "Sc", "Sc", "Sc", "Sc", "Sc", "Al", "Al", "Al", "La", "La", "La", "La", "La", "La", "La", "La", "La", "La", "La", "O", "O", "O", "O", "O", "O", "O", "O", "O", "O", "O", "O", "O", "O", "O", "O", "O", "O", "O", "O", "O", "O", "O", "O", "O", "O", "O", "O", "O", "O", "O", "O", "O", "O", "O", "O", "O", "O", "O", "Ti", "Ti", "Ti", "Ti", "Ti", "Ti", "Ti", "Ti", "Ti", "Ti", "Ti", "Ti", "Ti", "Pb", "Pb", "Pb", "Pb", "Pb", "Pb", "Pb", "Pb", "Pb", "Pb", "Pb", "Pb", "Pb"], "cell": [[5.524, 0.0, 0.0], [0.0, 5.524, 0.0], [0.118173, -0.002184, 47.431344]], "positions": [[1.283948, 1.4793, 47.125533], [1.208747, 1.481484, 7.572752], [1.251719, 1.481484, 15.451314], [4.10268, 1.175678, 8.183179], [4.145652, 1.175678, 16.061741], [1.582464, 4.346138, 47.126726], [1.507263, 4.348322, 7.573945], [1.550235, 4.348322, 15.452507], [4.401197, 4.042516, 8.184372], [4.444169, 4.042516, 16.062934], [0.410314, 0.06125, 1.888813], [0.453286, 0.06125, 9.767375], [0.496258, 0.06125, 17.645937], [2.373172, 2.82325, 2.050468], [2.416144, 2.82325, 9.92903], [2.459116, 2.82325, 17.807592], [1.319194, 1.586322, 4.243898], [1.362166, 1.586322, 12.12246], [1.405138, 1.586322, 20.001022], [3.949261, 1.280516, 3.633471], [3.992233, 1.280516, 11.512033], [4.035205, 1.280516, 19.390595], [1.617711, 4.243484, 4.245091], [1.660683, 4.243484, 12.123653], [1.703655, 4.243484, 20.002215], [4.247777, 3.937678, 3.634664], [4.290749, 3.937678, 11.513226], [4.333721, 3.937678, 19.391788], [5.156658, 5.46275, 5.989749], [5.19963, 5.46275, 13.868311], [3.193799, 2.70075, 5.828094], [3.236771, 2.70075, 13.706656], [3.279743, 2.70075, 21.585218], [0.0, 0.0, -0.0], [0.042972, 0.0, 7.878562], [0.085944, 0.0, 15.757124], [2.804972, 2.762, 7.878562], [2.847944, 2.762, 15.757124], [0.021486, 0.0, 3.939281], [0.064458, 0.0, 11.817843], [0.10743, 0.0, 19.696405], [2.783486, 2.762, 3.939281], [2.826458, 2.762, 11.817843], [2.86943, 2.762, 19.696405], [2.808732, 5.400811, 1.976517], [2.851704, 5.400811, 9.855079], [2.894676, 5.400811, 17.733641], [5.498753, 2.638811, 1.962764], [5.541725, 2.638811, 9.841326], [0.060697, 2.638811, 17.719888], [2.758239, 0.123189, 5.902045], [2.801211, 0.123189, 13.780607], [0.068218, 2.885189, 5.915798], [0.11119, 2.885189, 13.79436], [0.154162, 2.885189, 21.672922], [1.39412, 1.485885, 23.645382], [1.39412, 1.485213, 31.573166], [1.39412, 1.484541, 39.50095], [4.15612, 1.275778, 23.6506], [4.15612, 1.275106, 31.578384], [4.15612, 1.274434, 39.506168], [4.037947, 1.275946, 0.002609], [1.604226, 4.247885, 23.645382], [1.604226, 4.247213, 31.573166], [1.604226, 4.246541, 39.50095], [4.366226, 4.037778, 23.6506], [4.366226, 4.037106, 31.578384], [4.366226, 4.036434, 39.506168], [4.248053, 4.037946, 0.002609], [0.122182, -0.000336, 25.629938], [0.122182, -0.001008, 33.557722], [0.122182, -0.00168, 41.485506], [2.876164, 2.761664, 25.629938], [2.876164, 2.760992, 33.557722], [2.876164, 2.76032, 41.485506], [1.604226, 1.275442, 27.614492], [1.604226, 1.27477, 35.542276], [1.604226, 1.274098, 43.47006], [4.366226, 1.485549, 27.609274], [4.366226, 1.484877, 35.537058], [4.366226, 1.484205, 43.464842], [1.39412, 4.037442, 27.614492], [1.39412, 4.03677, 35.542276], [1.39412, 4.036098, 43.47006], [4.15612, 4.247549, 27.609274], [4.15612, 4.246877, 35.537058], [4.15612, 4.246205, 43.464842], [0.114164, 0.0, 21.666046], [0.114164, -0.000672, 29.59383], [0.114164, -0.001344, 37.521614], [0.114164, -0.002016, 45.449398], [2.884182, 2.761328, 29.59383], [2.884182, 2.760656, 37.521614], [2.884182, 2.759984, 45.449398], [0.118173, -0.000168, 23.647992], [0.118173, -0.00084, 31.575776], [0.118173, -0.001512, 39.503559], [2.880173, 2.761832, 23.647992], [2.880173, 2.76116, 31.575776], [2.880173, 2.760488, 39.503559], [2.762, 2.762, 0.0], [0.118173, -0.000504, 27.611883], [0.118173, -0.001176, 35.539668], [0.118173, -0.001848, 43.467451], [2.880173, 2.761496, 27.611883], [2.880173, 2.760824, 35.539668], [2.880173, 2.760152, 43.467451], [2.879878, -0.000336, 25.629938], [2.879878, -0.001008, 33.557722], [2.879878, -0.00168, 41.485506], [0.118468, 2.761664, 25.629938], [0.118468, 2.760992, 33.557722], [0.118468, 2.76032, 41.485506], [2.880468, 0.0, 21.666046], [2.880468, -0.000672, 29.59383], [2.880468, -0.001344, 37.521614], [2.880468, -0.002016, 45.449398], [0.117878, 2.761328, 29.59383], [0.117878, 2.760656, 37.521614], [0.117878, 2.759984, 45.449398]]}, "structure_after_relaxing_A": {"symbols": ["O", "O", "O", "O", "O", "O", "O", "O", "O", "O", "O", "O", "O", "O", "O", "O", "O", "O", "O", "O", "O", "O", "O", "O", "O", "O", "O", "O", "O", "O", "O", "O", "O", "Al", "Al", "Al", "Sc", "Sc", "Sc", "Sc", "Sc", "Al", "Al", "Al", "La", "La", "La", "La", "La", "La", "La", "La", "La", "La", "La", "O", "O", "O", "O", "O", "O", "O", "O", "O", "O", "O", "O", "O", "O", "O", "O", "O", "O", "O", "O", "O", "O", "O", "O", "O", "O", "O", "O", "O", "O", "O", "O", "O", "O", "O", "O", "O", "O", "O", "Ti", "Ti", "Ti", "Ti", "Ti", "Ti", "Ti", "Ti", "Ti", "Ti", "Ti", "Ti", "Ti", "Pb", "Pb", "Pb", "Pb", "Pb", "Pb", "Pb", "Pb", "Pb", "Pb", "Pb", "Pb", "Pb"], "cell": [[5.524, 0.0, 0.0], [0.0, 5.524, 0.0], [0.118173, -0.002184, 47.431344]], "positions": [[1.522702, 1.355893, 47.39749], [1.208747, 1.481484, 7.572752], [1.239788, 1.489957, 15.44959], [4.10268, 1.175678, 8.183179], [4.129854, 1.16381, 16.051153], [1.513756, 4.142994, 47.379333], [1.507263, 4.348322, 7.573945], [1.554773, 4.358754, 15.464166], [4.401197, 4.042516, 8.184372], [4.447294, 4.038005, 16.061817], [0.302789, 0.015332, 1.893287], [0.453286, 0.06125, 9.767375], [0.470696, 0.074621, 17.639063], [2.48689, 2.801015, 1.993799], [2.416144, 2.82325, 9.92903], [2.483083, 2.798026, 17.787875], [1.278338, 1.643603, 4.175935], [1.362166, 1.586322, 12.12246], [1.345876, 1.624043, 19.948265], [3.898549, 1.239442, 3.658571], [3.992233, 1.280516, 11.512033], [4.016732, 1.291858, 19.429133], [1.666586, 4.287314, 4.168028], [1.660683, 4.243484, 12.123653], [1.657884, 4.208123, 19.888142], [4.300815, 3.890004, 3.660801], [4.290749, 3.937678, 11.513226], [4.327417, 3.913752, 19.43925], [5.16886, 5.461715, 5.983001], [5.19963, 5.46275, 13.868311], [3.171302, 2.702672, 5.821727], [3.236771, 2.70075, 13.706656], [3.159229, 2.73928, 21.66479], [0.020115, -0.039321, 0.020971], [0.042972, 0.0, 7.878562], [0.077109, 0.003515, 15.752455], [2.804972, 2.762, 7.878562], [2.850088, 2.760213, 15.752518], [0.005167, 0.016293, 3.9254], [0.064458, 0.0, 11.817843], [0.101681, -0.004777, 19.676615], [2.804848, 2.76772, 3.928977], [2.826458, 2.762, 11.817843], [2.834238, 2.759023, 19.675979], [2.777158, 5.442473, 1.928051], [2.851704, 5.400811, 9.855079], [2.879801, 5.401694, 17.734587], [5.522203, 2.714298, 1.924736], [5.541725, 2.638811, 9.841326], [0.065936, 2.6454, 17.727296], [2.758132, 0.130765, 5.887065], [2.801211, 0.123189, 13.780607], [0.066786, 2.897361, 5.902823], [0.11119, 2.885189, 13.79436], [0.126375, 2.877477, 21.643633], [1.416671, 1.421923, 23.439176], [1.39412, 1.485213, 31.573166], [1.425211, 1.511885, 39.487445], [4.211324, 1.309674, 23.744425], [4.15612, 1.275106, 31.578384], [4.216065, 1.369327, 39.547735], [4.187731, 1.377862, 0.256882], [1.502755, 4.10208, 23.477428], [1.604226, 4.247213, 31.573166], [1.613409, 4.279706, 39.498098], [4.339411, 4.022438, 23.753609], [4.366226, 4.037106, 31.578384], [4.338911, 4.116418, 39.532808], [4.175579, 4.157018, 0.268813], [0.24418, -0.081063, 25.627863], [0.122182, -0.001008, 33.557722], [0.213456, 0.07656, 41.511254], [2.74778, 2.66907, 25.624257], [2.876164, 2.760992, 33.557722], [2.844772, 2.833495, 41.524172], [1.559487, 1.269616, 27.663078], [1.604226, 1.27477, 35.542276], [1.527345, 1.413692, 43.583127], [4.275338, 1.34088, 27.552051], [4.366226, 1.484877, 35.537058], [4.334389, 1.466953, 43.45876], [1.435071, 4.033738, 27.663491], [1.39412, 4.03677, 35.542276], [1.52706, 4.189443, 43.585397], [4.237293, 4.113002, 27.554793], [4.15612, 4.246877, 35.537058], [4.245232, 4.211812, 43.465303], [-0.11031, -0.089882, 21.74679], [0.073552, -0.05889, 29.595038], [0.114164, -0.001344, 37.521614], [0.020865, 0.053561, 45.530911], [2.920365, 2.698643, 29.594847], [2.884182, 2.760656, 37.521614], [3.045816, 2.807459, 45.503983], [0.095411, 0.102108, 23.643621], [0.118173, -0.00084, 31.575776], [0.108593, -0.08861, 39.539743], [2.909461, 2.861088, 23.587241], [2.880173, 2.76116, 31.575776], [2.858904, 2.679065, 39.502154], [2.724982, 2.712644, 0.009952], [0.138899, 0.095091, 27.611685], [0.118173, -0.001176, 35.539668], [0.084436, -0.111535, 43.58175], [2.875118, 2.862439, 27.593664], [2.880173, 2.760824, 35.539668], [2.871852, 2.650204, 43.485069], [2.894971, 0.20727, 25.650446], [2.879878, -0.001008, 33.557722], [2.800565, -0.202443, 41.517348], [0.146044, 2.95046, 25.63837], [0.118468, 2.760992, 33.557722], [0.069679, 2.543496, 41.510204], [2.825069, 0.111296, 21.562202], [2.904124, 0.133443, 29.599678], [2.880468, -0.001344, 37.521614], [2.81934, -0.186769, 45.500223], [0.112482, 2.890782, 29.603415], [0.117878, 2.760656, 37.521614], [0.067342, 2.578933, 45.4879]]}}, "run_times": ["r²SCAN relaxation of a strained layer in the DFT code, 4 runs (20 atoms): 47 to 124 s each on 16 vCPUs (AMD EPYC, Intel Xeon).", "r²SCAN bands and permittivity of a strained layer in the DFT code, 2 runs (20 atoms): 137 to 157 s each on 16 vCPUs (Intel Xeon).", "r²SCAN, HSE06, dielectric-dependent hybrid and spin–orbit levels of a strained layer in the DFT code, 2 runs (20 atoms): 142 to 169 s each on 16 vCPUs (AMD EPYC, Intel Xeon).", "r²SCAN relaxation of the superlattice (120 atoms): 572 s on 16 vCPUs (Intel Xeon)."]}